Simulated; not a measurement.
{"formula": "C26H32N2NiO2S4", "space_group": "P-1", "property": "electric field gradients and quadrupole couplings", "method": {"name": "r²SCAN+rVV10", "program": "our DFT code", "known_error": "In our tests on 74 crystals, 83 quadrupole couplings of various elements lay typically 10% from the measured ones, and within 25% four times in five, though small ones can be far off."}, "notes": ["The gradients are for atoms at rest. Vzz is the tensor's principal value of largest size. A coupling is the size of eQVzz/h, for the isotope's tabulated quadrupole moment Q (Stone, IAEA, INDC(NDS)-0833, 2021). A site's number counts its element's sites in the structure's order.", "The gradient at Ni is less sure than the known error says. In our repeats of gradients over 0.3 × 10²¹ V/m² that passed our other checks, our DFT code's and VASP's sizes differed by over a quarter at 17 of 48 sites of Ni and 12 of 44 of Ir, against 4% of all others.", "Our tests had no ²H, and no ¹⁴N in a molecule. Where water or a CH₃, NH₃ or NH₄ group turns, a measured coupling is an average, and can be far smaller."], "caution": "Some of these results are doubtful; see the notes after them.", "structure": {"cell": {"a": 6.296, "b": 7.533, "c": 14.443, "alpha": 94.76, "beta": 97.59, "gamma": 108.23}, "sites": [["N", "2i", 0.3157, 0.2022, 0.7633], ["H", "2i", -0.0144, 0.7358, 0.4826], ["H", "2i", -0.0165, 0.3219, 0.6835], ["H", "2i", 0.0029, 0.2726, 0.859], ["H", "2i", 0.0708, 0.9609, 0.6283], ["H", "2i", 0.1625, 0.5362, 0.6541], ["H", "2i", 0.1977, 0.4511, 0.9447], ["H", "2i", 0.2586, 0.0706, 0.3181], ["H", "2i", 0.2766, 0.6037, 0.437], ["H", "2i", 0.3266, 0.6452, 0.8202], ["H", "2i", 0.3194, 0.2736, 0.6268], ["H", "2i", 0.3421, 0.1875, 0.9076], ["H", "2i", 0.3452, 0.3015, 0.4612], ["H", "2i", 0.3518, 0.8057, 0.2418], ["H", "2i", 0.4741, 0.0199, 0.8143], ["H", "2i", 0.5035, 0.4529, 0.7146], ["H", "2i", 0.5209, 0.4016, 0.879], ["Ni", "1a", 0, 0, 0], ["C", "2i", -0.0064, 0.7255, 0.8718], ["C", "2i", 0.151, 0.7767, 0.5265], ["C", "2i", 0.1496, 0.4317, 0.7029], ["C", "2i", 0.169, 0.3829, 0.8723], ["C", "2i", 0.1726, 0.5224, 0.8025], ["C", "2i", 0.1985, 0.9036, 0.6082], ["C", "2i", 0.3141, 0.7022, 0.5009], ["C", "2i", 0.3347, 0.3423, 0.6981], ["C", "2i", 0.3508, 0.2934, 0.8597], ["C", "2i", 0.425, 0.1144, 0.3617], ["C", "2i", 0.412, 0.9608, 0.6645], ["C", "2i", 0.4738, 0.2438, 0.4424], ["C", "2i", 0.4722, 0.0982, 0.7536], ["O", "2i", 0.0209, 0.407, 0.195], ["S", "2i", 0.2232, 0.1876, 0.1219], ["S", "2i", 0.215, 0.8339, 0.9607]], "relaxed_in": "r²SCAN+rVV10", "starting_structure": "a measured one from the Crystallography Open Database"}, "values": {"sites": {"N": {"Vzz_1e21_V_per_m2": -11.1, "asymmetry": 0.04, "Vzz_axis": "at 71° to its shortest bond (to C)", "isotope": "14N", "quadrupole_coupling_size_MHz": 5.49, "highest_NQR_line_MHz": 4.17}, "H1": {"Vzz_1e21_V_per_m2": 2.93, "asymmetry": 0.06, "isotope": "2H", "quadrupole_coupling_size_MHz": 0.202, "highest_NQR_line_MHz": 0.155}, "H2": {"Vzz_1e21_V_per_m2": 2.7, "asymmetry": 0.03, "isotope": "2H", "quadrupole_coupling_size_MHz": 0.187, "highest_NQR_line_MHz": 0.142}, "H3": {"Vzz_1e21_V_per_m2": 2.71, "asymmetry": 0.03, "isotope": "2H", "quadrupole_coupling_size_MHz": 0.187, "highest_NQR_line_MHz": 0.142}, "H4": {"Vzz_1e21_V_per_m2": 2.89, "asymmetry": 0.05, "isotope": "2H", "quadrupole_coupling_size_MHz": 0.199, "highest_NQR_line_MHz": 0.152}, "H5": {"Vzz_1e21_V_per_m2": 2.71, "asymmetry": 0.02, "isotope": "2H", "quadrupole_coupling_size_MHz": 0.187, "highest_NQR_line_MHz": 0.141}, "H6": {"Vzz_1e21_V_per_m2": 2.74, "asymmetry": 0.02, "isotope": "2H", "quadrupole_coupling_size_MHz": 0.189, "highest_NQR_line_MHz": 0.143}, "H7": {"Vzz_1e21_V_per_m2": 2.83, "asymmetry": 0.07, "isotope": "2H", "quadrupole_coupling_size_MHz": 0.196, "highest_NQR_line_MHz": 0.15}, "H8": {"Vzz_1e21_V_per_m2": 2.89, "asymmetry": 0.06, "isotope": "2H", "quadrupole_coupling_size_MHz": 0.2, "highest_NQR_line_MHz": 0.153}, "H9": {"Vzz_1e21_V_per_m2": 2.59, "asymmetry": 0.09, "isotope": "2H", "quadrupole_coupling_size_MHz": 0.179, "highest_NQR_line_MHz": 0.138}, "H10": {"Vzz_1e21_V_per_m2": 2.72, "asymmetry": 0.05, "isotope": "2H", "quadrupole_coupling_size_MHz": 0.188, "highest_NQR_line_MHz": 0.143}, "H11": {"Vzz_1e21_V_per_m2": 2.69, "asymmetry": 0.05, "isotope": "2H", "quadrupole_coupling_size_MHz": 0.186, "highest_NQR_line_MHz": 0.142}, "H12": {"Vzz_1e21_V_per_m2": 2.91, "asymmetry": 0.06, "isotope": "2H", "quadrupole_coupling_size_MHz": 0.201, "highest_NQR_line_MHz": 0.153}, "H13": {"Vzz_1e21_V_per_m2": 2.53, "asymmetry": 0.06, "isotope": "2H", "quadrupole_coupling_size_MHz": 0.175, "highest_NQR_line_MHz": 0.134}, "H14": {"Vzz_1e21_V_per_m2": 2.65, "asymmetry": 0.06, "isotope": "2H", "quadrupole_coupling_size_MHz": 0.183, "highest_NQR_line_MHz": 0.14}, "H15": {"Vzz_1e21_V_per_m2": 2.5, "asymmetry": 0.04, "isotope": "2H", "quadrupole_coupling_size_MHz": 0.173, "highest_NQR_line_MHz": 0.131}, "H16": {"Vzz_1e21_V_per_m2": 2.51, "asymmetry": 0.05, "isotope": "2H", "quadrupole_coupling_size_MHz": 0.173, "highest_NQR_line_MHz": 0.132}, "Ni": {"Vzz_1e21_V_per_m2": -16.7, "asymmetry": 0.19, "isotope": "61Ni", "quadrupole_coupling_size_MHz": 65.2, "highest_NQR_line_MHz": 32.8}, "C1": {"Vzz_1e21_V_per_m2": 2.48, "asymmetry": 0.91}, "C2": {"Vzz_1e21_V_per_m2": 2.88, "asymmetry": 0.19}, "C3": {"Vzz_1e21_V_per_m2": -0.75, "asymmetry": 0.58}, "C4": {"Vzz_1e21_V_per_m2": -0.66, "asymmetry": 0.87}, "C5": {"Vzz_1e21_V_per_m2": 5.66, "asymmetry": 0.05}, "C6": {"Vzz_1e21_V_per_m2": 2.77, "asymmetry": 0.07}, "C7": {"Vzz_1e21_V_per_m2": 2.76, "asymmetry": 0.19}, "C8": {"Vzz_1e21_V_per_m2": 1.98, "asymmetry": 0.47}, "C9": {"Vzz_1e21_V_per_m2": 2.07, "asymmetry": 0.52}, "C10": {"Vzz_1e21_V_per_m2": 2.77, "asymmetry": 0.15}, "C11": {"Vzz_1e21_V_per_m2": 2.91, "asymmetry": 0.36}, "C12": {"Vzz_1e21_V_per_m2": 2.92, "asymmetry": 0.2}, "C13": {"Vzz_1e21_V_per_m2": 1.82, "asymmetry": 0.44}, "O": {"Vzz_1e21_V_per_m2": 14.5, "asymmetry": 0.28, "isotope": "17O", "quadrupole_coupling_size_MHz": 8.96, "highest_NQR_line_MHz": 2.65}, "S1": {"Vzz_1e21_V_per_m2": 15.8, "asymmetry": 0.24, "isotope": "33S", "quadrupole_coupling_size_MHz": 26.6, "highest_NQR_line_MHz": 13.4}, "S2": {"Vzz_1e21_V_per_m2": 15.8, "asymmetry": 0.22, "isotope": "33S", "quadrupole_coupling_size_MHz": 26.5, "highest_NQR_line_MHz": 13.4}}}, "ground_state": {"method": "r²SCAN+rVV10", "program": "our DFT code", "energy_above_hull_meV_per_atom": 169, "magnetic_order": "none"}, "notes_on_the_results": {"notes": ["By Löwdin's projections, N's p orbital along the axis of Vzz holds 1.69 electrons, and the two across it 1.13 each on average. These counts move charge from anions to cations, so they compare only between sites with like neighbours, and to about 0.03 electron. In our tests such counts followed large changes of a gradient, but not always those of about 10%.", "Where the asymmetry is near 1, Vzz's sign and axis say little.", "The remaining notes are on the crystal's structure and ground state.", "Its volume ends 8% smaller than in the measured structure from which it began. The calculation leaves out thermal and zero-point expansion.", "In our tests on crystals of molecules, so narrow a gap in r²SCAN+rVV10 was typically 40 to 50% narrower than HSE06's."]}, "run_times": {"this_property": ["Our DFT code, r²SCAN+rVV10 single point with electric field gradients (67 atoms, 72 k-points): 19 s on 16 vCPUs (AMD EPYC).", "Our DFT code, r²SCAN+rVV10 single point (67 atoms, 72 k-points): 32 s on 16 vCPUs (AMD EPYC).", "Together these used 14 vCPU-minutes."]}}